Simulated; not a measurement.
{"formula": "NbW6Mo", "space_group": "P4/mmm", "property": "optical response and colour of a metal", "method": {"name": "r²SCAN", "program": "dft", "known_error": "In our tests on 21 metals, its reflectance near 633 nm missed the measured one by 4 percentage points in the median, but by 19 to 28 in copper, TiN and AuAl₂, and in an earlier test by 38 in VN."}, "notes": ["The spectrum is that of independent particles, without local fields or spin–orbit coupling. The free electrons' damping isn't calculated, but taken as 0.1 eV. The transitions between bands are smeared by 0.1 eV, and their lifetimes, which would smooth peaks and dips, are left out.", "A reflectance is a flat surface's at normal incidence, and the colour is that of its mirror reflection in daylight. They and ε are means over polarisations. The film is free-standing and has that mean ε, and the sunlight is AM1.5G. The sphere is far smaller than the wavelength, and a value for a range is a mean over photon energy.", "The lowest plasmon is taken as the first energy at which ε₁ rises through zero with an ε₂ under 2, or under 5 if that zero is sharp. The strongest peak of energy loss can lie far higher. Over 8 eV ε₁ often grazes zero, so the plasmon can be many eV wide, and another zero could have counted. Its energy hasn't been tested against measurement."], "structure": {"cell": {"a": 4.495, "c": 6.371}, "sites": [["Nb", "1a", 0, 0, 0], ["W", "1b", 0, 0, 0.5], ["W", "1c", 0.5, 0.5, 0], ["W", "4i", 0, 0.5, 0.2525], ["Mo", "1d", 0.5, 0.5, 0.5]], "relaxed_in": "r²SCAN", "starting_structure": "a calculated one from the Open Quantum Materials Database"}, "values": {"unscreened_plasma_energy_of_free_electrons_eV": 6.48, "least_unscreened_plasma_energy_over_polarisations_eV": 6.4, "polarisation_of_plasmon_and_onset": "none, as they are those of the mean ε", "lowest_plasmon_eV": 15.47, "interband_onset_eV": null, "reflectance_percent": {"450 nm": 53, "550 nm": 56, "633 nm": 58, "650 nm": 58}, "permittivity_at_633_nm": {"ε1": 0.81, "ε2": 27}, "interband_ε2": {"0.5 eV": 40, "0.75 eV": 24, "1 eV": 24, "1.25 eV": 28, "1.5 eV": 30, "2 eV": 26, "3 eV": 21, "5 eV": 24}, "colour_CIELAB": {"L*": 80, "a*": 1, "b*": 3, "C*": 3}, "sunlight_absorbed_by_an_opaque_piece_percent": 37, "daylight_through_a_10_nm_film_percent": 18, "width_of_hyperbolic_range_eV": 0.0, "absorption_of_a_small_sphere_in_water_um2_per_um3": {"400 to 700 nm": 11, "700 to 1350 nm": 4.6}, "mean_interband_ε2_from_800_to_2500_nm": 27}, "ground_state": {"method": "r²SCAN", "program": "dft", "energy_above_hull_meV_per_atom": 9, "magnetic_order": "none"}, "notes_on_the_results": {"notes": ["The free electrons' plasma energy is 6.48 eV (6.5 across c and 6.4 along c). The mean ε₁ first rises through zero at 1.82 eV, but with an ε₂ of 28 that is too damped to count as a plasmon. The lowest zero that is sharp, or has little loss, is the plasmon at 15.47 eV.", "Up to 8 eV, the mean ε₂ of the transitions between bands has local peaks of 30 at 1.4 eV and 25 at 5.3 eV. It is already over 1 at 0.3 eV, the lowest energy that is looked at, so no onset is given. A clear window, in which it stays under 1 just above the plasmon, is looked for only where the plasmon lies under 5 eV.", "The absorption of a small sphere of it in water has no strong, clear peak between 0.5 and 5 eV, but rises to 22 μm² per μm³ by 5 eV. The sphere's plasmon needs ε₁ near −3.5 and a small ε₂."]}, "run_times": {"this_property": ["r²SCAN single point with independent-particle optics (8 atoms, 490 k-points, 245-point k-mesh for the optics, 136 bands, k·p interpolation between the k-points): 86 s on 4 vCPUs (AMD EPYC)."]}}